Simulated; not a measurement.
{"film": "amorphous InGaZnO₄ of low density (5.24 g/cm³)", "defect": "one N in place of an O", "series": "N atoms in place of O in amorphous InGaZnO₄ of low density (5.24 g/cm³), from site to site", "method": "Plane-wave PAW DFT in our DFT code, at the one k-point (¼, ¼, ¼) and at the film's own fixed lattice. r²SCAN found the structures, with the middle of a smooth cutoff at 330 eV in the searches and then at 540 eV. HSE06, DD-PBE0 and HISS are single points at those structures, at 510 eV. DD-PBE0 has 1/ε∞ = 0.307 of exact exchange, by the film's calculated ε∞, and HISS is a double range-separated hybrid. An even number of electrons was relaxed without spin, and then tested for a lower magnetic state in r²SCAN, but not in the hybrids. \"HSE06, relaxed\" is no single point, but has each structure converged again in HSE06. At each charge DFT relaxed starting structures about the site. Where a first round of those gave a form of the wanted sort, with an even number of electrons, a learned potential proposed more. The lowest form of that sort was taken, which needn't be the lowest in the cell. Where hops were searched, it then settled, step by step, into any lower minimum that it reaches with its charge kept, either over less than 0.2 eV or, if that minimum is no hop away, by a way no higher than its lowest hop. The film wasn't annealed about it. At −1 it's the ion N³⁻ at the chosen O's site, or within 2.5 Å of it. At 0 that N has one hole, and at +1 it's bonded to a neighbouring O, wherever the two then lie. A lone N with two holes, or one that is bonded to several O, wasn't searched. A single hole counts as trapped if two atoms have at least 0.45 of its spin in r²SCAN, by Hirshfeld's moments. r²SCAN tends to spread a hole, and to distort the film too little about it. It may find none where a hybrid would, and the hybrids' single points may bind one too weakly. That, or a missed form, would make the correlation energy U too low. A formation energy has the Fermi level at the same method's conduction edge, counts N from ½N₂ and O from ½O₂ at rest, and has Kumagai and Oba's correction for a charge's images. A level (q/q′) is the Fermi level at which those charges' lowest forms tie. Unless they say otherwise, levels are counted from the same method's conduction edge in the perfect cell, with its atoms at rest, so a positive one is in the band. The valence edge is that cell's highest filled level, and a level under it means that the holes would rather be in the band. Two charges' forms may lie at different places, and what is calculated from both then includes the energy of that move. The edges are from a 2×2×2 mesh through Γ. Electrons that spread over more than a quarter of the atoms are the band's, and give no value. Atoms' charges and spins, lengths and harmonic wavenumbers are r²SCAN's, the last with all but the defect's own atoms held. A free energy adds the ideal gases, those atoms' modes and an O₂'s spin states, less the chosen O's three modes for each O of the film that those atoms include or replace, and no other change in the film's vibrations or edges. To see whether the glass itself had relaxed, each of r²SCAN's forms was undone and relaxed, which can miss a gain. A form one hop away wasn't, and may include one. It's the end of a hop that was recorded, and others may end lower. In, Ga and Zn count as bonded to O, F or N within 2.65, 2.35 and 2.5 Å, and to Cl within 0.35 more. Two anions are bonded within 2.1 Å, or 2.3 with Cl. A metal's count of O leaves out an added O₂. Its bond to O is broken or made if it passes that length by 0.15 Å on both sides. Coordinates are in Å from the middle of the defect's anions, or from the O that has most of a lone hole, as are a form's distances to the chosen site and to other forms. The film's change leaves out any atom that is added or taken out, with its bonds.", "film's_making": "The film is modelled by 8 cubic, periodic and stoichiometric cells of 168 atoms, with no surface and no hydrogen of their own. A learned potential cooled each from a melt, at 10 K/ps from 1,900 to 700 K, in a swollen box that it then released, which left it less dense, with wider voids. r²SCAN relaxed the cells to zero pressure, though a cube keeps a shear stress of about 1 GPa, and aged them: it put a vacancy (neutral, and +2) or a proton at each O, or a hydride beside each metal atom, relaxed, undid that and relaxed again, and kept any form that was over 0.04 eV lower with no O–O or metal–metal bond. A wider search can still find lower ones. A sputtered or ALD film isn't made so, and its structure may differ.", "known_errors": "At 30 sites of ten such defects in three compositions, r²SCAN's search was repeated with up to twice the starts and other random shakes. Of their 55 forms, 51 kept their energy within 0.05 eV. The other four differed by 0.3 to 0.5 eV (20 to 35% of r²SCAN's mean gap), two each way, so a search can miss a lower form. In cells four times as large, relaxed again in r²SCAN at the lower cutoff and with no new search, 55 formation energies moved by 0.13 eV, and 39 levels by 0.12 (root mean squares; both about 9% of that gap). Those of charged added O, of two holes and of two trapped electrons moved by up to 0.5. At the same structures, 16 r²SCAN levels differed in VASP by 0.04 eV, and 47 formation energies by 0.08 (root mean squares; 3 and 6% of that gap). From each method's conduction edge, 27 two-electron levels of added O, and of N, F or Cl in an O's place, lay on average 0.60 eV higher in r²SCAN than in the RPA with G₀W₀'s edge, and 0.42 higher in HSE06 (20 and 14% of G₀W₀'s gap). DD-PBE0's and HISS's differed from the RPA's by 2 and 4% of it (root mean squares).", "lab_check": "No energy or level of this defect in an amorphous film was compared with a measurement, so those and their trends with composition are unchecked. In crystals, the enthalpies of making Zn₃N₂, GaN and InN from their metals' oxides and N₂, with O₂ given off, were compared with measured ones, at 298 K and with r²SCAN's harmonic modes. HSE06's were 8% too low (0.39 eV for each N; a root mean square), which misses our bar of 0.2 eV, DD-PBE0's 8%, r²SCAN's 6% and HISS's 3%. HSE06's changes between metals were off by 22% of the measured changes, within our bar of 50%. In crystalline ZnO, the (0/−1) level's depth under the conduction edge was compared with a measured optical threshold. HSE06's was 45% too shallow (0.95 eV), which misses our bar of 0.3 eV, r²SCAN's 72%, DD-PBE0's 30% and HISS's 27%, though a threshold can overstate a level's depth. There HSE06 puts most of the neutral form's hole on N, as is observed. The level's change between oxides is unchecked. HSE06's gap of amorphous InGaZnO₄ is 21% under measured ones, and DD-PBE0's and HISS's are 8 to 9% over.", "cell": {"atoms": "In24 Ga24 Zn24 O96", "side_Å": 13.43, "film's_density_g/cm³": 5.24}, "site": "cell 7, site 77 (InGaZn), an O that was chosen at random, apart from its cell's others", "that_O_in_the_perfect_film": {"its_metals_(and_how_many_O_each_has)": "Ga at 1.83 Å (4 O), Zn at 1.98 Å (4 O), In at 2.05 Å (4 O)", "Bader_charge_e": -1.3, "electron's_potential_energy_over_the_mean_at_O_eV": 0.33, "atoms_within_3.5_Å_of_it_xyz": "O 0.00 0.00 0.00; Ga 1.44 -1.12 0.10; Zn -1.03 -1.38 -0.98; In -0.22 2.00 -0.41; O 0.64 -2.56 -0.89; O 1.33 -2.17 1.60; O 2.93 -0.36 -0.66; O -1.36 -0.60 -2.70; O 0.99 2.11 -2.11; O -0.84 2.75 1.36; O -1.87 2.26 -1.67; Zn -0.88 1.24 -3.06; O -2.54 -2.30 -0.26"}, "cell's_gap_eV": {"r²SCAN": 1.35, "HSE06": 2.48, "DD-PBE0": 3.72, "HISS": 3.36, "HSE06, relaxed": 2.5}, "calculated_static_permittivity_in_the_correction": 10.0, "charges": [{"charge": "+1", "starting_structures": "33, of which 3 shared their charge with a band, or had no bond to hold it", "it_is": "N bonded to an O", "bonds": ["O–N at 1.536 Å"], "its_anions": [{"atom": "O", "its_metals_(and_how_many_O_each_has)": "Ga at 1.94 Å (4 O), Zn at 2.11 Å (4 O)", "Bader_charge_e": -0.89}, {"atom": "N", "its_metals_(and_how_many_O_each_has)": "Ga at 1.95 Å (3 O), In at 2.13 Å (3 O), Zn at 2.45 Å (4 O)", "Bader_charge_e": -0.84}], "from_the_chosen_site_Å": 1.91, "film's_change": {"furthest_move": "Zn by 1.35 Å", "move_over_0.5_Å": "3 Zn, 3 O, 1 Ga and 1 In", "bonds_broken": "3 Zn–O", "bonds_made": "1 In–O and 4 Zn–O"}, "atoms_within_3.5_Å_xyz": "O -0.13 0.00 -0.76; N 0.13 0.00 0.76; Ga 1.83 -0.80 1.28; Ga -1.87 -0.65 -1.32; In 0.29 2.08 1.17; Zn -0.45 -2.36 0.43; Zn 0.21 1.92 -1.57; O 1.49 -2.49 0.56; O -1.04 2.77 -0.27; O 1.76 2.54 -0.39; O -1.71 -2.53 -1.24; O -3.35 -0.24 -0.27; O -1.80 -2.24 1.79", "its_own_atoms'_wavenumbers_cm⁻¹": [742, 604, 482, 393, 305, 243], "formation_energy_eV": {"r²SCAN": 6.17, "HSE06": 6.52, "DD-PBE0": 7.13, "HISS": 7.3, "HSE06, relaxed": 6.55}, "of_which_the_images'_correction_in_r²SCAN_eV": 0.14, "to_add_for_a_free_energy_eV": {"against": "1 bar of N₂ and 0.2 bar of O₂"}}, {"charge": "0", "starting_structures": "7, of which 1 shared their charge with a band, or had no bond to hold it", "its_anions": [{"atom": "N", "its_metals_(and_how_many_O_each_has)": "Ga at 1.89 Å (3 O), Zn at 1.95 Å (3 O), In at 2.12 Å (4 O)", "Bader_charge_e": -1.14, "spin": 0.8}], "atoms_with_at_least_0.1_of_the_hole's_spin": [{"atom": "N", "its_metals_(and_how_many_O_each_has)": "Ga at 1.89 Å (3 O), Zn at 1.95 Å (3 O), In at 2.12 Å (4 O)", "Bader_charge_e": -1.14, "spin": 0.8, "is_the_defect's_own_atom": true}], "from_the_chosen_site_Å": 0.11, "film's_change": {"furthest_move": "Zn by 0.61 Å", "move_over_0.5_Å": "1 Zn", "bonds_broken": "2 Zn–O", "bonds_made": "1 Zn–O"}, "atoms_within_3.5_Å_xyz": "N 0.00 0.00 0.00; Ga 1.43 -1.22 0.15; Zn -1.07 -1.39 -0.85; In -0.22 2.08 -0.38; O 0.64 -2.64 -0.84; O -1.32 -0.68 -2.62; O 2.97 -0.42 -0.54; O 1.00 2.04 -2.11; O 1.34 -2.27 1.65; O -0.85 2.73 1.44; Zn -0.85 1.16 -3.01; O -1.85 2.25 -1.68; Zn 2.86 1.51 -1.32", "formation_energy_eV": {"r²SCAN": 4.48, "HSE06": 4.6, "DD-PBE0": 4.6, "HISS": 4.68, "HSE06, relaxed": 4.6}}, {"charge": "−1", "starting_structures": "34", "it_is": "a nitride ion", "its_anions": [{"atom": "N", "its_metals_(and_how_many_O_each_has)": "Ga at 1.86 Å (3 O), Zn at 1.95 Å (3 O), Zn at 1.96 Å (3 O), In at 2.12 Å (4 O)", "Bader_charge_e": -1.58}], "from_the_chosen_site_Å": 0.19, "film's_change": {"furthest_move": "Zn by 1.61 Å", "move_over_0.5_Å": "3 Zn", "bonds_broken": "4 Zn–O", "bonds_made": "3 Zn–O"}, "atoms_within_3.5_Å_xyz": "N 0.00 0.00 0.00; Ga 1.40 -1.23 -0.07; Zn -1.08 -1.31 -0.98; Zn -0.14 0.66 1.84; In -0.21 1.99 -0.70; O -0.70 2.52 1.26; O 0.59 -2.65 -1.05; O 2.97 -0.45 -0.75; O 1.51 -2.37 1.39; O 1.79 0.49 2.58; O -1.35 -0.69 -2.79; O 1.02 2.02 -2.40; O -0.67 -0.58 3.21", "its_own_atoms'_wavenumbers_cm⁻¹": [741, 564, 442], "highest_filled_Kohn–Sham_level,_where_it's_over_the_valence_edge_and_lies_at_the_defect,_from_the_conduction_edge_eV": {"r²SCAN": -0.91, "HSE06": -1.92, "DD-PBE0": -3.12, "HISS": -2.7, "HSE06, relaxed": -2.06}, "formation_energy_eV": {"r²SCAN": 3.89, "HSE06": 3.67, "DD-PBE0": 3.21, "HISS": 3.54, "HSE06, relaxed": 3.61}, "of_which_the_images'_correction_in_r²SCAN_eV": 0.12, "to_add_for_a_free_energy_eV": {"against": "1 bar of N₂ and 0.2 bar of O₂", "100 °C": -0.04}}], "between_the_charges'_forms_in_r²SCAN_Å": {"+1 and 0": 1.8, "+1 and −1": 2.0, "0 and −1": 0.2}, "levels_from_the_conduction_edge_eV": {"(+1/−1)": {"r²SCAN": -1.14, "HSE06": -1.42, "DD-PBE0": -1.96, "HISS": -1.88, "HSE06, relaxed": -1.47}, "(+1/0)": {"r²SCAN": -1.69, "HSE06": -1.92, "DD-PBE0": -2.53, "HISS": -2.62, "HSE06, relaxed": -1.95}, "(0/−1)": {"r²SCAN": -0.59, "HSE06": -0.93, "DD-PBE0": -1.4, "HISS": -1.14, "HSE06, relaxed": -0.99}}, "those_levels_over_the_valence_edge_eV": {"(+1/−1)": {"r²SCAN": 0.21, "HSE06": 1.05, "DD-PBE0": 1.76, "HISS": 1.48, "HSE06, relaxed": 1.03}, "(+1/0)": {"r²SCAN": -0.34, "HSE06": 0.55, "DD-PBE0": 1.2, "HISS": 0.73, "HSE06, relaxed": 0.54}, "(0/−1)": {"r²SCAN": 0.75, "HSE06": 1.55, "DD-PBE0": 2.33, "HISS": 2.22, "HSE06, relaxed": 1.51}}, "correlation_energy_U,_the_second_electron's_level_less_the_first's_eV": {"r²SCAN": 1.09, "HSE06": 0.99, "DD-PBE0": 1.13, "HISS": 1.48, "HSE06, relaxed": 0.96}, "stablest_of_these_charges_at_the_conduction_edge,_before_any_hop": {"r²SCAN": "−1", "HSE06": "−1", "DD-PBE0": "−1", "HISS": "−1", "HSE06, relaxed": "−1"}, "those_methods_agree_on_it": true, "formation_energy_of_this_site's_bare_vacancy,_before_any_settling_elsewhere,_by_charge_eV": {"+2": {"r²SCAN": 3.66, "HSE06": 4.07, "DD-PBE0": 5.2, "HISS": 5.16}, "0": {"r²SCAN": 3.08, "HSE06": 2.92, "DD-PBE0": 3.01, "HISS": 3.23, "HSE06, relaxed": 2.93}}, "energy_of_filling_it_from_½N₂,_with_electrons_at_the_conduction_edge_eV": {"from charge 0 to −1": {"r²SCAN": 0.81, "HSE06": 0.75, "DD-PBE0": 0.2, "HISS": 0.31, "HSE06, relaxed": 0.68}, "from charge +2 to −1": {"r²SCAN": 0.23, "HSE06": -0.4, "DD-PBE0": -1.99, "HISS": -1.62}}, "notes": ["In r²SCAN the level (+1/0) is under the valence edge, so that charge's holes would rather be in the band."], "note_on_the_runs": "A run of rough relaxations has up to four, with the time of all and the steps of the longest.", "run_times": ["rough r²SCAN relaxations of a search, in our DFT code, 41 runs (168 atoms): 79 to 2,301 s each on 4 vCPUs (AMD EPYC, Intel Xeon).", "relaxations with a learned potential, and not DFT, 2 runs (168 atoms): 7 s each on one shared H100.", "r²SCAN relaxation and single point, in our DFT code, 6 runs (168 atoms): 235 to 1,076 s each on 8 vCPUs (AMD EPYC, Intel Xeon).", "single points in HSE06, DD-PBE0, HISS, with the search for lower states, in our DFT code, 3 runs (168 atoms): 44 to 97 s each on one H100.", "HSE06 relaxation and single point, in our DFT code, 3 runs (168 atoms): 25 to 62 s each on one H100.", "r²SCAN force constants by finite differences, in our DFT code, 3 runs (168 atoms): 333 to 1,471 s each on 8 vCPUs (AMD EPYC, Intel Xeon).", "the molecule N₂ in each method, with its modes, in our DFT code (2 atoms): 323 s on 8 vCPUs (Intel Xeon).", "the molecule O₂ in each method, in our DFT code (2 atoms): 46 s on one H200.", "rough r²SCAN relaxations of a search, in our DFT code (168 atoms): 51 s on 8 vCPUs (AMD EPYC).", "r²SCAN relaxation and single point, in our DFT code (168 atoms): 15 s on one H200.", "single points in HSE06, DD-PBE0, HISS, with the search for lower states, in our DFT code (168 atoms): 51 s on one H200.", "HSE06 relaxation and single point, in our DFT code (168 atoms): 26 s on one H200.", "single points in r²SCAN, HSE06, DD-PBE0, HISS, with the search for lower states, in our DFT code (168 atoms): 134 s on one H200.", "single points in HSE06, with the search for lower states, in our DFT code (168 atoms): 38 s on one H200."]}